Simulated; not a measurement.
{"material": "amorphous SiO₂/largely crystalline HfO₂ with an oxide layer of 75% Ge and 25% Ca", "family": "dipole layers between amorphous silica and largely crystalline hafnia", "design": {"dopant": "Ge", "codopant": "Ca", "share": 25}, "added_cations_1e14_per_cm2": {"Ca": 1.81, "Ge": 5.44}, "method": "Learned potentials made this structure. NEP89 quenched the two films, and PET-MAD relaxed them, and then, with every mass set to 25 u, melted the middle of the stack at 5000 K, held it at 3200 K for 4.5 ps, cooled it to 1400 K in 9 ps and then to 100 K, and relaxed it. r²SCAN at 500 eV (PAW, Γ point, dipole correction) then relaxed it for up to 12 steps, towards 0.12 eV/Å. Atoms tagged 0 stayed where the potentials put them, and those tagged 2 moved as one body. The undoped stacks' and crystalline oxides' values were calculated beforehand in the DFT code, with the same PAW files. A threshold shift is the vacuum step of a blank, which is the same stack with a layer of HfO₂, less this stack's.", "check_against_measurements": "This method missed its check: for six elements, differences between mean shifts were 0.32 V off, where 0.25 was allowed and predicting no change gives 0.44. That supports a large change's direction, and not its size. The other quantities are unchecked. No measured shift was compared for Ca. No measured shift was compared for Ge.", "limits": "There is no silicon channel, gate metal or fixed charge, and the layer was put at the interface by hand. The potentials have no explicit long-range electrostatics. PET-MAD's energies favour large dipoles more than r²SCAN's do, so it probably exaggerates differences between layers. The slab's free faces can set its gap. The melt's height is fixed by an assumed volume for each oxide, which the added thickness mostly repeats.", "note": "This is one small glass. Its step scatters from glass to glass by 0.6 to 1.2 V, depending on the layer, so only the mean of many is a prediction. A state's shares are as the DFT code divides it among the atoms, and another division would give other shares.", "zero_of_the_shifts": "The blank only adds HfO₂ to HfO₂, which should shift nothing, yet its vacuum step lies 0.26 ± 0.05 V from that of the stack with no layer, for an unknown cause. So the zero of these shifts is unsure by about that much, and those from the blank were mostly more negative than the measured ones. This layer's mean shift is negative from the blank and positive from the stack with no layer, so the calculation doesn't show which way it moves a threshold.", "threshold_shift_of_all_cells_V": {"mean": -0.26, "standard_error": 0.087, "cells": 128, "mean_from_the_stack_with_no_layer": 0.005}, "r2SCAN": {"vacuum_step_hafnia_less_silica_eV": -1.388, "slab_gap_eV": 3.956, "highest_filled_state_shares": {"Si": 0.0, "O": 0.94, "Hf": 0.06, "Ge": 0.01, "Ca": 0.0}, "lowest_empty_state_shares": {"Si": 0.02, "O": 0.6, "Hf": 0.12, "Ge": 0.23, "Ca": 0.03}, "threshold_shift_V": -0.754, "largest_force_left_eV_per_angstrom": 0.066, "dopants": {"Ca": {"effective_coordination_number": 5.02, "oxygen_bond_angstrom": 2.391, "share_of_its_oxygens_on_Si": 0.4, "share_of_its_oxygens_on_Hf": 0.4}, "Ge": {"effective_coordination_number": 4.25, "oxygen_bond_angstrom": 1.782, "share_of_its_oxygens_on_Si": 0.35, "share_of_its_oxygens_on_Hf": 0.61}}, "Si_O_Si_bridges": 42, "oxygens_on_one_Si": 12, "O_O_bonds": 0}, "structure_from_the_learned_potentials": {"cell_angstrom": [10.5, 10.5, 29.0], "elements": "Si Si O O O Si O Si Si O O Si O O Si O O O O O O Si O O Si Si Si Si O O O Si O O O O Si O Si O O O O O Si O O O Si O O Si O Si O O Si O O O Si O Si O O O O O Si O Si O Hf O Hf O O O O O O O O O Hf Hf Hf Hf O O O O O O O Hf Hf Hf O O O O O Hf Hf O O O O Hf O Hf O O O Hf O Hf Hf O Hf O O Hf O O O O Hf Hf Hf O Hf O O O O O Hf O Hf O O O O O Ge O O O O O Ca O Ca O O O Ge Ge Ge Ge Ge O O O", "tags": "1101001110111000010010110100001001100010000000110111110001011111001110111111111111212121212221121122212222212222121221221212122121211121211112221111111111111111111111", "positions_angstrom": [[9.618, 4.457, 11.906], [5.613, 7.43, 9.528], [6.332, 1.3, 5.232], [2.99, 3.73, 10.527], [5.314, 8.679, 8.439], [4.929, 1.329, 6.086], [4.64, 2.059, 11.87], [7.201, 3.385, 10.322], [5.469, 8.663, 12.185], [9.841, 3.925, 6.959], [9.598, 4.831, 13.451], [9.4, 9.786, 12.998], [1.759, 1.573, 10.874], [1.359, 10.039, 5.478], [8.41, 9.022, 7.426], [3.289, 8.158, 5.659], [5.456, 6.79, 6.455], [8.254, 3.654, 11.526], [3.045, 9.826, 7.671], [9.927, 9.384, 6.997], [4.355, 6.474, 10.002], [8.284, 3.799, 7.42], [1.844, 9.755, 11.737], [0.071, 8.84, 13.638], [10.483, 0.13, 6.124], [0.622, 6.567, 10.532], [7.74, 1.018, 6.006], [6.879, 6.454, 7.15], [4.402, 2.863, 6.166], [0.426, 1.409, 6.994], [10.42, 10.423, 9.985], [3.821, 6.833, 6.438], [3.861, 0.31, 5.395], [0.419, 5.195, 17.942], [4.484, 5.858, 16.183], [8.003, 7.577, 6.821], [0.567, 2.962, 7.385], [3.082, 6.84, 7.916], [0.789, 0.376, 11.282], [7.867, 2.301, 6.993], [8.279, 9.181, 9.018], [9.19, 0.723, 5.252], [6.716, 6.516, 8.769], [3.444, 5.372, 5.811], [4.472, 10.071, 8.445], [1.948, 3.514, 6.811], [2.492, 1.802, 15.654], [4.496, 0.184, 9.951], [2.856, 9.693, 6.041], [9.787, 5.752, 10.939], [5.737, 4.088, 10.687], [3.238, 5.748, 9.075], [6.211, 8.021, 10.898], [2.229, 2.845, 16.906], [8.104, 3.951, 9.012], [0.556, 2.949, 9.003], [3.469, 4.04, 6.761], [1.481, 6.905, 11.879], [7.447, 10.14, 6.788], [4.273, 0.044, 14.703], [4.344, 3.664, 11.49], [6.745, 1.773, 10.331], [1.442, 3.076, 10.401], [0.491, 3.644, 11.576], [3.98, 4.497, 8.266], [5.157, 0.792, 7.619], [1.68, 5.69, 9.627], [8.933, 9.01, 11.617], [5.48, 0.947, 10.994], [7.414, 4.981, 6.725], [9.499, 9.087, 10.096], [0.029, 7.859, 9.767], [7.922, 6.312, 19.687], [9.469, 2.308, 19.91], [7.415, 1.386, 19.522], [2.566, 0.107, 19.935], [4.197, 8.321, 18.362], [7.614, 7.512, 18.032], [9.782, 8.773, 16.191], [6.509, 1.469, 15.134], [2.33, 7.946, 14.274], [3.642, 3.04, 17.822], [2.452, 9.467, 23.76], [5.23, 5.467, 18.528], [2.449, 2.783, 22.234], [6.561, 5.704, 16.717], [5.949, 8.032, 22.24], [6.374, 9.915, 14.735], [4.2, 6.629, 21.754], [5.893, 2.628, 20.142], [9.451, 9.463, 23.764], [7.699, 9.151, 21.947], [2.449, 1.407, 23.707], [9.446, 7.688, 19.972], [9.524, 5.113, 19.979], [4.202, 0.118, 23.331], [0.757, 6.284, 19.496], [9.49, 8.813, 18.107], [2.45, 6.657, 23.709], [0.7, 9.15, 21.944], [0.703, 6.63, 21.753], [7.762, 4.912, 18.172], [0.7, 3.9, 21.941], [5.95, 2.784, 22.234], [7.701, 0.116, 23.332], [2.447, 4.216, 23.761], [7.698, 6.631, 21.753], [0.457, 6.438, 15.198], [4.199, 1.38, 21.75], [7.7, 5.367, 23.333], [0.702, 1.379, 21.748], [9.45, 2.783, 22.234], [9.494, 3.97, 16.109], [5.951, 4.212, 23.763], [6.087, 7.614, 20.095], [4.199, 5.367, 23.335], [7.701, 1.379, 21.75], [6.174, 9.104, 18.482], [0.701, 5.366, 23.332], [9.45, 6.654, 23.707], [0.911, 1.412, 19.677], [4.2, 3.901, 21.946], [0.801, 7.78, 18.157], [9.45, 8.033, 22.238], [0.945, 2.48, 17.834], [4.203, 9.153, 21.943], [9.45, 1.403, 23.703], [5.875, 1.368, 17.921], [2.451, 8.033, 22.237], [4.234, 1.463, 19.483], [0.701, 0.118, 23.33], [5.684, 10.498, 19.878], [2.259, 9.204, 18.538], [8.186, 2.21, 17.695], [5.949, 9.461, 23.768], [0.352, 10.247, 18.678], [9.451, 4.214, 23.761], [2.501, 2.598, 20.145], [4.201, 6.81, 19.681], [6.268, 9.246, 16.517], [9.551, 3.843, 18.154], [5.951, 1.401, 23.701], [7.701, 3.901, 21.944], [5.947, 6.652, 23.709], [6.112, 3.814, 16.198], [8.21, 10.088, 13.988], [2.26, 8.32, 12.563], [10.215, 0.628, 12.484], [5.827, 10.31, 12.117], [5.987, 8.283, 13.639], [2.391, 7.774, 20.141], [2.394, 4.323, 16.233], [2.85, 5.701, 14.441], [3.923, 8.262, 12.048], [4.587, 2.422, 14.268], [7.943, 6.144, 15.393], [3.429, 0.303, 17.673], [1.872, 9.371, 16.279], [0.656, 8.244, 15.204], [3.096, 0.118, 15.956], [3.737, 4.888, 17.513], [9.504, 5.38, 15.116], [6.746, 2.256, 16.67], [8.019, 10.066, 18.82], [4.054, 4.284, 12.945], [2.757, 5.578, 18.872]]}, "structure_after_r2SCAN": {"cell_angstrom": [10.5, 10.5, 29.0], "elements": "Si Si O O O Si O Si Si O O Si O O Si O O O O O O Si O O Si Si Si Si O O O Si O O O O Si O Si O O O O O Si O O O Si O O Si O Si O O Si O O O Si O Si O O O O O Si O Si O Hf O Hf O O O O O O O O O Hf Hf Hf Hf O O O O O O O Hf Hf Hf O O O O O Hf Hf O O O O Hf O Hf O O O Hf O Hf Hf O Hf O O Hf O O O O Hf Hf Hf O Hf O O O O O Hf O Hf O O O O O Ge O O O O O Ca O Ca O O O Ge Ge Ge Ge Ge O O O", "tags": "1101001110111000010010110100001001100010000000110111110001011111001110111111111111212121212221121122212222212222121221221212122121211121211112221111111111111111111111", "positions_angstrom": [[9.688, 4.422, 11.862], [5.624, 7.433, 9.525], [6.332, 1.3, 5.232], [3.043, 3.731, 10.547], [5.314, 8.679, 8.439], [4.929, 1.329, 6.086], [4.711, 2.041, 11.859], [7.245, 3.372, 10.32], [5.572, 8.66, 12.152], [9.841, 3.925, 6.959], [9.72, 4.822, 13.393], [9.611, 9.742, 12.931], [1.856, 1.543, 10.74], [1.359, 10.039, 5.478], [8.41, 9.022, 7.426], [3.289, 8.158, 5.659], [5.456, 6.79, 6.455], [8.3, 3.636, 11.525], [3.045, 9.826, 7.671], [9.927, 9.384, 6.997], [4.364, 6.478, 10.002], [8.284, 3.799, 7.42], [1.932, 9.676, 11.49], [0.328, 8.833, 13.549], [10.483, 0.13, 6.124], [0.655, 6.548, 10.467], [7.74, 1.018, 6.006], [6.879, 6.454, 7.15], [4.402, 2.863, 6.166], [0.426, 1.409, 6.994], [10.459, 10.407, 9.873], [3.821, 6.833, 6.438], [3.861, 0.31, 5.395], [0.761, 5.121, 17.837], [4.802, 5.817, 16.11], [8.003, 7.577, 6.821], [0.567, 2.962, 7.385], [3.082, 6.84, 7.916], [0.892, 0.339, 11.131], [7.867, 2.301, 6.993], [8.279, 9.181, 9.018], [9.19, 0.723, 5.252], [6.716, 6.516, 8.769], [3.444, 5.372, 5.811], [4.472, 10.071, 8.445], [1.948, 3.514, 6.811], [2.765, 1.744, 15.571], [4.529, 0.184, 9.95], [2.856, 9.693, 6.041], [9.844, 5.709, 10.887], [5.786, 4.078, 10.665], [3.255, 5.747, 9.07], [6.292, 7.996, 10.868], [2.534, 2.798, 16.812], [8.104, 3.951, 9.012], [0.556, 2.949, 9.003], [3.469, 4.04, 6.761], [1.558, 6.905, 11.775], [7.447, 10.14, 6.788], [4.546, 0.033, 14.622], [4.411, 3.643, 11.479], [6.799, 1.762, 10.307], [1.497, 3.064, 10.367], [0.543, 3.578, 11.554], [3.98, 4.497, 8.266], [5.157, 0.792, 7.619], [1.694, 5.633, 9.58], [9.091, 8.961, 11.579], [5.542, 0.933, 10.972], [7.414, 4.981, 6.725], [9.558, 9.062, 10.029], [0.049, 7.815, 9.663], [8.27, 6.233, 19.6], [9.813, 2.219, 19.828], [7.757, 1.308, 19.415], [2.906, 0.017, 19.844], [4.537, 8.234, 18.284], [7.954, 7.439, 17.95], [10.076, 8.733, 16.115], [6.796, 1.42, 15.04], [2.541, 7.938, 14.159], [3.964, 2.968, 17.709], [2.806, 9.349, 23.666], [5.554, 5.363, 18.451], [2.804, 2.665, 22.141], [6.873, 5.655, 16.654], [6.303, 7.914, 22.147], [6.608, 9.863, 14.674], [4.554, 6.51, 21.661], [6.235, 2.535, 20.056], [9.805, 9.345, 23.671], [8.054, 9.032, 21.854], [2.803, 1.289, 23.613], [9.793, 7.603, 19.883], [9.87, 5.028, 19.881], [4.556, -0.001, 23.238], [1.098, 6.206, 19.394], [9.827, 8.751, 18.036], [2.804, 6.539, 23.616], [1.054, 9.032, 21.851], [1.057, 6.511, 21.66], [8.084, 4.844, 18.092], [1.054, 3.782, 21.848], [6.304, 2.666, 22.141], [8.055, -0.002, 23.239], [2.802, 4.097, 23.668], [8.053, 6.512, 21.66], [0.728, 6.401, 15.104], [4.553, 1.261, 21.657], [8.055, 5.249, 23.24], [1.057, 1.26, 21.655], [9.804, 2.664, 22.141], [9.796, 3.938, 16.029], [6.306, 4.093, 23.67], [6.43, 7.514, 20.005], [4.554, 5.249, 23.242], [8.056, 1.26, 21.656], [6.51, 9.008, 18.401], [1.055, 5.248, 23.239], [9.805, 6.536, 23.614], [1.253, 1.329, 19.586], [4.555, 3.783, 21.853], [1.135, 7.705, 18.06], [9.804, 7.914, 22.145], [1.27, 2.416, 17.753], [4.558, 9.035, 21.85], [9.804, 1.284, 23.61], [6.218, 1.325, 17.827], [2.806, 7.915, 22.144], [4.58, 1.379, 19.378], [1.055, -0.001, 23.237], [6.026, 10.417, 19.768], [2.603, 9.122, 18.447], [8.532, 2.139, 17.589], [6.304, 9.343, 23.675], [0.691, 10.168, 18.601], [9.805, 4.095, 23.668], [2.852, 2.507, 20.043], [4.54, 6.72, 19.593], [6.55, 9.158, 16.439], [9.881, 3.778, 18.065], [6.306, 1.283, 23.608], [8.055, 3.783, 21.851], [6.302, 6.534, 23.616], [6.453, 3.766, 16.101], [8.45, 10.0, 13.958], [2.339, 8.318, 12.452], [10.386, 0.589, 12.39], [5.954, 10.298, 12.072], [6.13, 8.248, 13.582], [2.733, 7.678, 20.048], [2.719, 4.27, 16.139], [3.141, 5.727, 14.402], [4.025, 8.298, 11.993], [4.864, 2.437, 14.263], [8.241, 6.15, 15.349], [3.767, 0.228, 17.577], [2.168, 9.313, 16.206], [0.927, 8.209, 15.118], [3.371, 0.071, 15.872], [4.068, 4.812, 17.419], [9.772, 5.356, 15.049], [7.088, 2.203, 16.567], [8.35, 9.99, 18.726], [4.196, 4.271, 12.941], [3.088, 5.506, 18.77]]}, "run_times": ["melt and quench of 2 cells with the learned potential PET-MAD, 64 runs (166 atoms): 2,285 to 4,811 s each on 4 vCPUs (AMD EPYC, Intel Xeon).", "r²SCAN relaxation, 128 runs (166 atoms): 95 to 694 s each on 16 vCPUs (AMD EPYC, Intel Xeon).", "HSE06 single point, 4 runs (166 atoms): 393 to 558 s each on 16 vCPUs (AMD EPYC)."]}